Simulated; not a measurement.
{"formula": "NbI5", "space_group": "P-1", "property": "relaxed structure and ground state", "method": {"name": "r²SCAN-L", "program": "VASP 6.6.1", "in_general": "The crystal is relaxed with density functional theory in VASP, a plane-wave PAW code, using r²SCAN-L, a meta-GGA functional that takes the density's Laplacian in place of the orbitals' kinetic energy, with spin. DFT starts from a learned potential's guess (PET-MAD or PET-OMat) where that lies near the starting structure, and from the starting structure too where the guess goes far. A few collinear magnetic orders are tried wherever a moment survives, and the relaxation keeps the starting symmetry unless such an order lowers it. All this is at 0 K, for perfectly ordered crystals, without zero-point energy, spin–orbit coupling, a Hubbard U or long-range dispersion forces. VASP gives the energies, forces and stresses, and our own optimiser moves the atoms and the cell, with the stress corrected for the finite cutoff. With moments it converges badly in VASP at these settings. In our tests on 16 small magnets a tenth of its runs failed, and only four crystals had a result after four or more hours on 16 CPUs. Four elements that it doesn't take here converged in it to energies that seem too low by over 0.1 eV per atom, and a compound could do the same.", "caveats": ["Spin–orbit coupling, which is left out, may narrow this gap. In our tests on 207 iodides, pooled over methods from PBE and r²SCAN to hybrids and G₀W₀, it took 0.2 eV off the gap in the median, and up to 0.5.", "In our tests this functional took one or more elements, which it isn't run on, to energies that seem too low by over 0.1 eV per atom. A compound could do the same."]}, "structure": {"cell": {"a": 7.248, "b": 7.845, "c": 10.594, "alpha": 109.28, "beta": 91.07, "gamma": 116.09}, "sites": [["Nb", "2i", 0.105, 0.2204, 0.2221], ["I", "2i", 0.0758, 0.8168, 0.5657], ["I", "2i", 0.1227, 0.618, 0.8496], ["I", "2i", 0.2381, 0.1826, 0.9561], ["I", "2i", 0.3091, 0.0098, 0.2503], ["I", "2i", 0.4489, 0.5803, 0.3312]], "relaxed_in": "r²SCAN-L", "starting_structure": "a measured one from the Crystallography Open Database", "before_relaxation": {"space_group": "P-1", "cell": {"a": 6.977, "b": 7.591, "c": 10.322, "alpha": 109.07, "beta": 90.93, "gamma": 116.17}, "sites": [["Nb", "2i", 0.1066, 0.2243, 0.2242], ["I", "2i", 0.0781, 0.8134, 0.5585], ["I", "2i", 0.1271, 0.6116, 0.8508], ["I", "2i", 0.2483, 0.1893, 0.9545], ["I", "2i", 0.3154, 0.0051, 0.2512], ["I", "2i", 0.4618, 0.5921, 0.3364]]}}, "values": {"volume_Å3_per_atom": 41.75, "density_g_per_cm3": 4.82, "formation_energy_eV_per_atom": -0.531, "band_gap_eV": 0.94, "least_direct_gap_eV": 1.04, "magnetic_order": "none"}, "measured": ["Measured at an unlisted temperature: a = 6.977 Å, b = 7.591 Å, c = 10.322 Å, α = 109.07°, β = 90.93° and γ = 116.17° (Zeitschrift für Naturforschung B 35, 12, 1980; COD 7221145). The relaxed volume is 10.0% larger. In the measured cell, the relaxed fractional coordinates put every atom within 0.10 Å of its measured place."], "notes_on_the_results": {"notes": ["Relaxed NbI₅: space group P-1, 12 atoms in the primitive cell, 41.75 Å³ per atom, 4.82 g/cm³", "Neighbours: Nb has 6 I at 2.66 to 2.96 Å [NbI₆ octahedron, uneven bonds, angles 79 to 103°]. I1 has 1 Nb at 2.66 Å. I2 has 1 Nb at 2.71 Å. I3 has 2 Nb at 2.95 and 2.96 Å (101° apart). I4 has 1 Nb at 2.73 Å. I5 has 1 Nb at 2.66 Å.", "The strongest bonds, judged by their lengths, form separate Nb₂I₁₀ groups, and the shortest contact between those is I–I at 4.09 Å.", "Formation energy: −0.531 eV per atom, from bcc Nb (space group Im-3m) and solid I₂ (space group Cmce).", "Magnetism: no moments survive from a start with parallel spins.", "Band gap (r²SCAN-L): 0.94 eV, indirect, from a point near k = (0.17, −0.14, 0) to a point near k = (0.38, 0.14, −0.38). The least direct gap is 1.04 eV, at a point near k = (0.21, −0.14, 0.07). Spin–orbit coupling, which is left out, may narrow this gap. In our tests on 207 iodides, pooled over methods from PBE and r²SCAN to hybrids and G₀W₀, it took 0.2 eV off the gap in the median, and up to 0.5. Here k is in the reciprocal axes of the conventional cell."]}, "run_times": {"this_calculation": ["VASP, r²SCAN-L single point (12 atoms, 12 k-points, spin-polarised, light settings): 7.8 min on 4 vCPUs (AMD EPYC).", "VASP, r²SCAN-L single point (12 atoms, 4×4×4 k-mesh): 6.8 min on 16 vCPUs (AMD EPYC).", "The learned potential PET-OMat, finite-difference Hessian to precondition DFT's relaxation, 2 runs (12 atoms): 12 to 13 s each on 4 vCPUs (AMD EPYC).", "VASP, r²SCAN-L relaxation, 2 runs (12 atoms): 8.9 min (24 k-points, 4 steps) and 13 min (48 k-points, 3 steps) on 16 vCPUs (AMD EPYC).", "VASP, r²SCAN-L single point with band energies (12 atoms, 48 k-points, bands at 282 k-points): 16 min on 16 vCPUs (AMD EPYC).", "Together these used 12 vCPU-hours."]}}